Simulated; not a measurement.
{"formula": "RbSb2", "space_group": "C2/m", "property": "lattice thermal conductivity", "of": {"temperature_K": 600}, "method": {"name": "the phonons' Boltzmann equation with three-phonon, four-phonon and isotope scattering, and wave-like tunnelling between branches, on forces from r²SCAN+rVV10", "program": "The DFT code, phono3py 4.13 and FourPhonon 1.3, with our own scripts for the force constants", "known_error": "In our test of r²SCAN near 300 K on 7 crystals with such strongly damped phonons, it was typically a factor of 1.4 from the measured value, and mostly too low."}, "notes": ["The conductivity is a mean over directions, for the perfect lattice as it is at 0 K, whether or not that survives to this temperature.", "The force constants were fitted to the forces in 244 randomly displaced supercells, with Born charges found by perturbation theory with r²SCAN.", "The strongest bonds set the cubic forces' share, which says little of a loosely held atom.", "The carriers' medians are weighted by the heat that each mode carries, and that of the free path needn't be the product of the other two. These medians follow whichever modes still carry the heat, so more scattering can raise them.", "The carriers' speed along a direction is only its part that way, and the figures that name no direction are of the mean.", "Branches are counted from the lowest at each wavevector.", "The phonons' mesh has 1,710 wavevectors, and a listed mode's share of the heat is that of all its equivalent wavevectors together. The modes nearest Γ also stand for the longer waves that the mesh misses, so their shares, and those of the lowest frequencies, depend on the mesh. The four-phonon rates are sampled at random, so the lifetime and share of a mode that is scattered mostly that way can be far off.", "Tunnelling between branches is in the conductivity, and is left out of the shares of the heat and of the medians.", "An element's sites are numbered in the order in which the structure lists them.", "Wavevectors q are in the reciprocal axes of the conventional cell.", "The values leave out spin–orbit coupling.", "The remaining notes are on the crystal's structure and ground state.", "Without spin–orbit coupling, a narrow gap in r²SCAN+rVV10 of a compound of Sb, Te, Hg or Tl can be too wide as well as too narrow."], "caution": "Some of these results are doubtful; see the notes after them.", "values": {"conductivity_W_per_m_K": 0.42, "conductivity_by_axis_W_per_m_K": {"a": 0.3, "b": 0.65, "c": 0.33}, "principal_conductivities_W_per_m_K": [0.29, 0.33, 0.65], "isotopically_pure_conductivity_W_per_m_K": 0.42, "conductivity_in_100_nm_grains_W_per_m_K": 0.38, "conductivity_by_axis_within_one_100_nm_grain_W_per_m_K": {"a": 0.27, "b": 0.56, "c": 0.3}, "frequency_below_which_heat_is_carried_in_100_nm_grains_cm-1": {"50%": 31, "90%": 72}, "percent_of_heat_by_the_lowest_three_branches_in_100_nm_grains": 63, "lattice_thermal_diffusivity_mm2_per_s": 0.41, "isochoric_heat_capacity_MJ_per_m3_K": 1.03, "heat_carriers": {"median_free_path_nm": 4.2, "median_speed_km_per_s": 1.3, "median_lifetime_ps": 3.0, "percent_of_heat_capacity_that_carries_half_the_heat": 2.2}, "heat_carriers_along_the_best_direction": {"median_speed_km_per_s": 1.1, "median_lifetime_ps": 2.7, "percent_of_heat_capacity_that_carries_half_the_heat": 1.7}, "heat_carriers_along_the_worst_direction": {"median_speed_km_per_s": 0.87, "median_lifetime_ps": 3.8, "percent_of_heat_capacity_that_carries_half_the_heat": 0.74}, "frequency_below_which_heat_is_carried_cm-1": {"50%": 28, "90%": 69}, "percent_of_heat_by_frequency_cm-1": {"0 to 20": 34, "20 to 40": 33, "40 to 60": 18, "60 to 80": 8, "80 to 100": 2, "100 to 120": 0, "120 to 140": 0, "140 to 160": 0, "160 to 180": 4, "over 180": 1}, "percent_of_heat_by_branch": {"1": 18, "2": 23, "3": 26, "4": 7, "5": 4, "6": 3, "7 to 18": 19}, "modes_that_carry_the_most_heat": [{"branch": 3, "at": "q = (0, 1/19, 0)", "equivalent_wavevectors": 2, "frequency_cm-1": 14, "speed_km_per_s": 3.2, "lifetime_ps": 62, "percent_of_heat": 6.8}, {"branch": 3, "at": "q = (1/5, 0, 0)", "equivalent_wavevectors": 2, "frequency_cm-1": 13, "speed_km_per_s": 2.6, "lifetime_ps": 17, "percent_of_heat": 1.4}, {"branch": 2, "at": "q = (1/5, 1/19, 0)", "equivalent_wavevectors": 4, "frequency_cm-1": 12, "speed_km_per_s": 1.8, "lifetime_ps": 21, "percent_of_heat": 1.3}, {"branch": 3, "at": "q = (0, 1/19, 1/9)", "equivalent_wavevectors": 4, "frequency_cm-1": 17, "speed_km_per_s": 2.9, "lifetime_ps": 8.7, "percent_of_heat": 1.3}, {"branch": 3, "at": "q = (1/5, 1/19, 0)", "equivalent_wavevectors": 4, "frequency_cm-1": 17, "speed_km_per_s": 2.7, "lifetime_ps": 8.9, "percent_of_heat": 1.2}, {"branch": 2, "at": "q = (1/5, 1/19, −1/9)", "equivalent_wavevectors": 4, "frequency_cm-1": 13, "speed_km_per_s": 1.7, "lifetime_ps": 20, "percent_of_heat": 1.2}, {"branch": 2, "at": "q = (0, 1/19, 1/9)", "equivalent_wavevectors": 4, "frequency_cm-1": 10, "speed_km_per_s": 1.6, "lifetime_ps": 20, "percent_of_heat": 1.0}, {"branch": 3, "at": "q = (1/5, 1/19, −1/9)", "equivalent_wavevectors": 4, "frequency_cm-1": 18, "speed_km_per_s": 2.5, "lifetime_ps": 8.0, "percent_of_heat": 1.0}], "heat_capacity_weighted_anharmonic_linewidth_percent_of_frequency": 6.9, "that_linewidth_without_four_phonon_scattering_percent": 3.8, "cubic_forces_at_classical_thermal_displacements_percent_of_harmonic": 29, "four_phonon_percent_of_heat_carrying_phonons_scattering": 28, "tunnelling_percent_of_conductivity": 20}, "structure": {"cell": {"a": 13.911, "b": 4.166, "c": 8.592, "beta": 105.25}, "sites": [["Rb", "4i", 0.1637, 0, 0.1993], ["Sb", "4i", 0.0968, 0, 0.6093], ["Sb", "4i", 0.4331, 0, 0.1847]], "relaxed_in": "r²SCAN+rVV10", "starting_structure": "a calculated one from the Materials Project"}, "ground_state": {"method": "r²SCAN+rVV10", "program": "dft", "energy_above_hull_meV_per_atom": 0, "magnetic_order": "none"}, "notes_on_the_results": {"notes": ["The direction of the lowest principal value lies 14° from the normal to b and c.", "The conductivity would be 53% higher without four-phonon scattering, and 2% lower in the relaxation-time approximation.", "Our own correction for the longest sound waves, which phono3py's mesh samples poorly, gives 7% of the conductivity.", "The grains' walls are taken to scatter every phonon. The conductivity in grains includes 0.09 W/(m K) of tunnelling, which was calculated again with the walls' scattering added to the modes' widths. The values by axis within one grain include tunnelling.", "Tunnelling isn't calculated again for the mean values without four-phonon scattering and with one isotope of each element, but is held at 0.08 W/(m K).", "By the fitted force constants, the lowest optical mode at Γ is 34 cm⁻¹, moving the atoms mostly along a, with 73% of its kinetic energy on Sb (55% on Sb2 and 18% on Sb1) and 27% on Rb; and the lowest mode of the waves that double the cell, at the zone-boundary point q = (1, 0, 0), is 19 cm⁻¹, moving the atoms mostly along c, with 82% of its kinetic energy on Sb (43% on Sb2 and 39% on Sb1) and 18% on Rb. Under 40 cm⁻¹ the fit can be off by tens of cm⁻¹, and can hide a weak instability. A mode can be low because its atoms are heavy, so these shares needn't show which atom is held most loosely.", "At 600 K its phonons are strongly damped. Heat then also shifts their frequencies, which is left out, and can change the value by a third or more.", "A separate calculation of its harmonic spectrum, by frozen waves, found no imaginary mode at its own wavevectors."]}, "run_times": {"this_property": ["Drawing of randomly displaced supercells: 2 s on 4 vCPUs (AMD EPYC).", "r²SCAN+rVV10 single point, 146 runs: from 6 s (24 atoms, 8 k-points) to 18 s (30 atoms, 24 k-points) on 16 vCPUs (AMD EPYC), summing to 22 min.", "r²SCAN+rVV10 single point, 102 runs: from 12 s (18 atoms, 2×2×2 k-mesh) to 24 s (30 atoms, 4 k-points) on 4 vCPUs (AMD EPYC), summing to 29 min.", "r²SCAN DFPT permittivity and Born charges with their ground state (6 atoms, 120 k-points, 605-point k-mesh for the density and further k-points of its own for the field's response): 53 s on 16 vCPUs (AMD EPYC).", "phono3py and FourPhonon, phonon Boltzmann transport with three-phonon scattering and randomly sampled four-phonon processes, after a fit of force constants to given forces (6 atoms, 1,710 three-phonon q-points): 4.4 min on 16 vCPUs (AMD EPYC).", "Together these used 9.2 vCPU-hours."]}}